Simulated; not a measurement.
{"formula": "Tl2AgCuBr5", "space_group": "Cmc2_1", "property": "plasma frequency and Fermi velocity", "method": {"name": "r²SCAN+U+rVV10 (U = 3 eV on Cu)", "program": "The DFT code and BoltzTraP2 26.3.1", "known_error": "In our tests on 28 metals, its plasma frequencies missed the measured ones by 13% in the median and were mostly too high, most of all in the magnets Fe and FeSn, at 1.7 and 2.6 times the measured."}, "notes": ["BoltzTraP2 interpolated the bands from 555 irreducible k-points. The sums over the Fermi surface are at 300 K, without spin–orbit coupling. The plasma frequency is Drude's, unscreened. All electrons are taken to have one mean free path λ, which isn't calculated. Correlations that make electrons heavier are left out.", "These figures depend on the U, and this method can leave a real Mott insulator metallic.", "These are the figures of the magnetic order that is given, and can change much with that order.", "The remaining notes are on the crystal's structure and ground state.", "r²SCAN+U+rVV10 can choose the wrong magnetic order, or give one to a crystal that really has none."], "caution": "The crystal's structure or ground state is in some doubt; see the notes after the results.", "values": {"plasma_frequency_eV": 1.32, "rms_fermi_velocity_1e5_m_per_s": 1.87, "resistivity_times_mean_free_path_1e-16_ohm_m2": 57.2, "lowest_plasma_frequency_eV": 0.48, "highest_plasma_frequency_eV": 1.67, "resistivity_times_mean_free_path_along_best_axis_1e-16_ohm_m2": 38.1, "resistivity_times_mean_free_path_along_worst_axis_1e-16_ohm_m2": 341, "spin_polarisation_of_current_percent": -24}, "structure": {"cell": {"a": 4.027, "b": 18.831, "c": 13.098}, "sites": [["Tl", "4a", 0, 0.1327, 0], ["Tl", "4a", 0, 0.1159, 0.3699], ["Ag", "4a", 0, 0.2056, 0.702], ["Cu", "4a", 0, 0.4428, 0.1218], ["Br", "4a", 0, 0.0409, 0.7204], ["Br", "4a", 0, 0.2935, 0.3454], ["Br", "4a", 0, 0.3154, 0.0575], ["Br", "4a", 0, 0.3549, 0.6864], ["Br", "4a", 0, 0.5052, 0.9602]], "relaxed_in": "r²SCAN+U+rVV10 (U = 3 eV on Cu)", "starting_structure": "a calculated one from the Alexandria database"}, "ground_state": {"method": "r²SCAN+U+rVV10", "program": "dft", "energy_above_hull_meV_per_atom": 26, "magnetic_order": "ferromagnetic", "kind_of_order_is_decided_in_this_method": false}, "notes_on_the_results": {"notes": ["The plasma frequency is 1.67 eV along a, 1.48 along c and 0.48 along b, with a root mean square of 1.32.", "The resistivity times λ is 38.1 × 10⁻¹⁶ Ω m² along a, 42.9 along c and 341 along b, with a harmonic mean of 57.2.", "The mean plasma frequency is 0.81 eV for the majority spin and 1.04 eV for the minority spin, which add in squares. In these sums the two spins have 0.23 and 0.30 states per eV and atom, with root-mean-square velocities of 1.76 and 1.94 × 10⁵ m/s. With one relaxation time, the current's spin polarisation is 24%, in favour of the minority spin.", "The remaining notes are on the crystal's structure and ground state.", "The crystal's relaxation moved far from the starting structure.", "The magnetic order is undecided, since the lowest states are too close to rank with confidence.", "The crystal comes out as a metal with its U, which suits insulators: a U favours moments, and an order of charges or orbitals that would open a gap can be missed."]}, "run_times": {"this_property": ["r²SCAN+U+rVV10 single point with band energies, 8 runs (18 atoms, 180 k-points, spin-polarised): from 74 s (bands at 277 k-points) to 4.3 min (bands at 320 k-points) on 16 vCPUs, summing to 22 min.", "BoltzTraP2, band interpolation and Boltzmann transport, 4 runs (18 atoms): from 2 s (20 bands, 44 irreducible k-points) to 4 s (20 bands, 555 irreducible k-points) on 4 vCPUs (Intel Xeon), summing to 11 s.", "Together these used 6.0 vCPU-hours."]}}